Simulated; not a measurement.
{"material": "amorphous SiO₂/largely crystalline HfO₂ with an oxide layer of 75% Eu and 25% Pr", "family": "dipole layers between amorphous silica and largely crystalline hafnia", "design": {"dopant": "Eu", "codopant": "Pr", "share": 25}, "added_cations_1e14_per_cm2": {"Eu": 5.44, "Pr": 1.81}, "method": "Learned potentials made this structure. NEP89 quenched the two films, and PET-MAD relaxed them, and then, with every mass set to 25 u, melted the middle of the stack at 5000 K, held it at 3200 K for 4.5 ps, cooled it to 1400 K in 9 ps and then to 100 K, and relaxed it. r²SCAN in VASP at 420 eV (PAW, Γ point, dipole correction) then relaxed it for up to 12 steps, towards 0.12 eV/Å. Atoms tagged 0 stayed where the potentials put them, and those tagged 2 moved as one body. A threshold shift is the vacuum step of a blank, which is the same stack with a layer of HfO₂, less this stack's. The learned potential is poor for open 4f shells, so it melted Y in place of Eu, and only the DFT relaxation tells the two apart. There Eu is trivalent, with its 4f electrons held in the core, so their levels are left out of the gap. The learned potential is poor for open 4f shells, so it melted La in place of Pr, and only the DFT relaxation tells the two apart. There Pr is trivalent, with its 4f electrons held in the core, so their levels are left out of the gap. Our DFT code has no PAW file of Eu, Gd or Yb with 4f in the core, so VASP calculated these cells. The undoped ones are our DFT code's.", "check_against_measurements": "This method missed its check: for six elements, differences between mean shifts were 0.32 V off, where 0.25 was allowed and predicting no change gives 0.44. That supports a large change's direction, and not its size. The other quantities are unchecked. No measured shift was compared for Eu. No measured shift was compared for Pr.", "limits": "There is no silicon channel, gate metal or fixed charge, and the layer was put at the interface by hand. The potentials have no explicit long-range electrostatics. PET-MAD's energies favour large dipoles more than r²SCAN's do, so it probably exaggerates differences between layers. The slab's free faces can set its gap. The melt's height is fixed by an assumed volume for each oxide, which the added thickness mostly repeats.", "note": "This is one small glass. Its step scatters from glass to glass by 0.6 to 1.2 V, depending on the layer, so only the mean of many is a prediction. A state's shares are of its weight inside VASP's PAW spheres, and another division would give other shares.", "caution": "Some of these results are doubtful; see the notes after them.", "zero_of_the_shifts": "The blank only adds HfO₂ to HfO₂, which should shift nothing, yet its vacuum step lies 0.26 ± 0.05 V from that of the stack with no layer, for an unknown cause. So the zero of these shifts is unsure by about that much, and those from the blank were mostly more negative than the measured ones.", "threshold_shift_of_all_cells_V": {"mean": -0.383, "standard_error": 0.066, "cells": 128, "mean_from_the_stack_with_no_layer": -0.118}, "r2SCAN": {"vacuum_step_hafnia_less_silica_eV": -2.321, "slab_gap_eV": 3.801, "highest_filled_state_shares": {"O": 0.9, "Si": 0.01, "Hf": 0.0, "Eu": 0.09, "Pr": 0.0}, "lowest_empty_state_shares": {"O": 0.14, "Si": 0.0, "Hf": 0.85, "Eu": 0.01, "Pr": 0.0}, "threshold_shift_V": 0.322, "largest_force_left_eV_per_angstrom": 0.121, "dopants": {"Eu": {"effective_coordination_number": 5.24, "oxygen_bond_angstrom": 2.296, "share_of_its_oxygens_on_Si": 0.32, "share_of_its_oxygens_on_Hf": 0.71}, "Pr": {"effective_coordination_number": 4.94, "oxygen_bond_angstrom": 2.401, "share_of_its_oxygens_on_Si": 0.4, "share_of_its_oxygens_on_Hf": 0.8}}, "Si_O_Si_bridges": 42, "oxygens_on_one_Si": 12, "O_O_bonds": 0}, "HSE06_on_that_structure": {"slab_gap_eV": 5.003}, "structure_from_the_learned_potentials": {"cell_angstrom": [10.5, 10.5, 29.0], "elements": "O O O O Si O O Si O O O Si O O Si O O Si O O O O O O O O O O Si O Si O Si O O Si O Si O O O O Si O Si O O Si O O Si Si Si O O Si O O O O O Si Si O Si Si O Si Si Si O O O O O O O O O O O Hf Hf O Hf Hf O O O O O O O O O O O O O Hf O Hf O Hf O O O Hf O O O O Hf O O O O O Hf O Hf O Hf Hf Hf Hf Hf Hf Hf Hf O O O Hf Hf O O Hf O O O Hf O Hf Eu Eu O O O O Eu O O Eu O O O Pr Eu Pr O O O Eu", "tags": "10111101010011110011001101001001100010001001010101010111000000010100100111211111222121211122212122222212121112221111221211211111212212222222111211111111111111111111", "positions_angstrom": [[1.023, 1.665, 9.892], [8.316, 8.392, 5.232], [4.885, 1.734, 12.694], [3.02, 1.424, 14.591], [0.818, 1.392, 11.487], [7.186, 2.656, 11.457], [6.318, 6.711, 5.053], [5.532, 2.542, 11.395], [1.421, 1.264, 5.307], [6.195, 10.022, 10.314], [6.534, 1.057, 5.732], [5.37, 5.598, 5.745], [3.72, 9.832, 9.864], [4.376, 5.476, 9.558], [7.254, 9.01, 15.642], [9.901, 2.198, 11.866], [9.181, 1.003, 5.373], [1.27, 0.757, 8.604], [7.875, 10.156, 12.244], [7.613, 10.409, 16.437], [0.269, 9.429, 5.508], [5.67, 9.144, 5.54], [8.901, 5.245, 12.536], [3.188, 7.6, 8.472], [2.613, 5.385, 7.348], [6.857, 5.623, 10.675], [7.86, 4.992, 7.909], [8.038, 2.604, 7.09], [5.244, 5.553, 10.958], [3.978, 0.631, 5.508], [2.709, 4.539, 5.964], [9.263, 6.11, 9.93], [2.571, 8.69, 9.514], [3.137, 3.019, 6.261], [5.168, 0.045, 7.805], [8.206, 8.943, 8.132], [1.345, 9.677, 9.045], [0.126, 0.5, 5.89], [1.202, 4.577, 5.371], [2.591, 0.856, 7.677], [2.23, 1.841, 12.139], [9.595, 8.329, 7.553], [6.825, 8.054, 5.814], [4.897, 6.79, 11.926], [2.78, 1.459, 6.176], [5.025, 1.75, 10.028], [8.992, 4.563, 5.569], [8.305, 6.087, 11.266], [10.44, 6.802, 5.579], [8.498, 1.027, 10.023], [10.389, 5.257, 6.052], [3.382, 1.072, 13.036], [3.793, 6.082, 8.188], [0.504, 10.406, 12.092], [9.168, 3.578, 9.693], [7.798, 10.198, 10.641], [3.939, 5.173, 5.076], [8.042, 10.459, 7.566], [7.034, 8.044, 7.443], [0.086, 0.824, 7.503], [4.993, 6.322, 7.145], [9.786, 8.22, 5.938], [7.77, 4.099, 6.559], [8.361, 8.97, 9.727], [9.235, 4.966, 8.778], [4.994, 0.199, 9.43], [6.305, 4.276, 5.901], [5.329, 0.082, 6.182], [8.666, 2.468, 10.755], [7.97, 1.132, 6.454], [10.423, 5.112, 7.686], [2.078, 7.902, 10.802], [1.755, 7.4, 19.614], [7.323, 1.912, 18.162], [5.757, 7.08, 23.893], [4.312, 8.742, 18.491], [4.711, 3.556, 20.158], [7.245, 3.663, 20.062], [9.751, 0.105, 20.207], [4.64, 0.081, 20.331], [8.519, 1.828, 22.131], [1.799, 8.825, 23.519], [4.386, 0.077, 22.42], [4.755, 1.581, 18.306], [9.633, 3.578, 22.42], [6.082, 5.33, 19.768], [5.798, 5.323, 21.937], [4.642, 6.962, 20.337], [9.425, 8.771, 18.154], [9.933, 5.476, 18.286], [8.199, 7.074, 23.945], [2.947, 0.076, 23.944], [3.27, 5.327, 22.132], [2.287, 5.032, 18.913], [0.506, 7.078, 23.891], [10.288, 3.572, 20.19], [5.757, 3.576, 23.895], [0.549, 8.824, 21.934], [2.947, 3.576, 23.947], [1.799, 5.326, 23.519], [8.198, 0.076, 23.944], [7.051, 8.825, 23.521], [3.501, 9.977, 12.85], [1.8, 1.824, 23.52], [9.852, 7.166, 20.309], [0.548, 5.327, 21.933], [9.338, 6.6, 16.007], [0.436, 8.926, 19.668], [3.535, 0.146, 16.657], [3.27, 1.828, 22.131], [8.521, 8.826, 22.13], [8.519, 5.327, 22.129], [8.491, 6.907, 17.903], [6.879, 6.676, 14.254], [9.908, 1.684, 18.21], [2.699, 6.917, 16.626], [8.198, 3.578, 23.947], [5.797, 1.818, 21.937], [3.319, 6.889, 18.477], [0.547, 1.817, 21.935], [8.947, 6.734, 13.936], [7.069, 10.315, 19.582], [7.05, 1.824, 23.521], [5.794, 8.739, 19.875], [3.282, 0.078, 18.653], [0.63, 5.556, 19.852], [0.658, 1.657, 19.788], [1.604, 0.556, 15.937], [4.384, 3.577, 22.424], [6.062, 1.849, 19.797], [2.947, 7.076, 23.945], [5.798, 8.824, 21.937], [4.803, 5.526, 18.173], [9.636, 0.077, 22.418], [7.05, 5.326, 23.522], [3.27, 8.826, 22.13], [0.507, 3.578, 23.889], [4.385, 7.078, 22.42], [5.757, 0.077, 23.893], [0.506, 0.076, 23.891], [1.114, 9.569, 14.788], [8.506, 0.227, 18.237], [4.838, 3.523, 16.206], [9.636, 7.077, 22.418], [8.72, 3.585, 18.458], [0.794, 7.766, 16.037], [8.57, 8.808, 14.651], [7.301, 5.192, 17.785], [6.998, 7.851, 16.766], [10.435, 1.374, 15.304], [9.554, 0.14, 13.792], [7.096, 7.174, 19.521], [0.427, 7.243, 13.877], [3.668, 3.524, 18.137], [2.114, 1.923, 18.405], [1.818, 10.451, 20.106], [5.964, 9.39, 14.741], [5.267, 1.255, 15.839], [1.774, 8.634, 12.691], [5.753, 5.644, 15.939], [1.375, 9.648, 17.676], [8.178, 7.529, 12.047], [4.977, 4.05, 11.565], [6.199, 8.343, 12.762]]}, "structure_after_r2SCAN": {"cell_angstrom": [10.5, 10.5, 29.0], "elements": "O O O O Si O O Si O O O Si O O Si O O Si O O O O O O O O O O Si O Si O Si O O Si O Si O O O O Si O Si O O Si O O Si Si Si O O Si O O O O O Si Si O Si Si O Si Si Si O O O O O O O O O O O Hf Hf O Hf Hf O O O O O O O O O O O O O Hf O Hf O Hf O O O Hf O O O O Hf O O O O O Hf O Hf O Hf Hf Hf Hf Hf Hf Hf Hf O O O Hf Hf O O Hf O O O Hf O Hf Eu Eu O O O O Eu O O Eu O O O Pr Eu Pr O O O Eu", "tags": "10111101010011110011001101001001100010001001010101010111000000010100100111211111222121211122212122222212121112221111221211211111212212222222111211111111111111111111", "positions_angstrom": [[1.023, 1.693, 9.866], [8.316, 8.392, 5.232], [4.913, 1.749, 12.697], [3.013, 1.526, 14.538], [0.826, 1.428, 11.456], [7.181, 2.701, 11.449], [6.318, 6.711, 5.053], [5.536, 2.551, 11.379], [1.421, 1.264, 5.307], [6.186, 9.996, 10.297], [6.534, 1.057, 5.732], [5.37, 5.598, 5.745], [3.712, 9.822, 9.862], [4.297, 5.45, 9.561], [7.226, 9.018, 15.461], [9.9, 2.214, 11.852], [9.181, 1.003, 5.373], [1.27, 0.757, 8.604], [7.845, 10.235, 12.206], [7.666, 10.479, 16.128], [0.269, 9.429, 5.508], [5.67, 9.144, 5.54], [8.781, 5.254, 12.452], [3.221, 7.622, 8.423], [2.613, 5.385, 7.348], [6.75, 5.675, 10.62], [7.86, 4.992, 7.909], [8.038, 2.604, 7.09], [5.152, 5.549, 10.95], [3.978, 0.631, 5.508], [2.709, 4.539, 5.964], [9.204, 6.139, 9.894], [2.568, 8.681, 9.465], [3.137, 3.019, 6.261], [5.168, 0.045, 7.805], [8.206, 8.943, 8.132], [1.345, 9.681, 9.038], [0.126, 0.5, 5.89], [1.202, 4.577, 5.371], [2.591, 0.856, 7.677], [2.244, 1.89, 12.095], [9.595, 8.329, 7.553], [6.825, 8.054, 5.814], [4.752, 6.766, 11.92], [2.78, 1.459, 6.176], [5.034, 1.735, 10.028], [8.992, 4.563, 5.569], [8.207, 6.118, 11.19], [10.44, 6.802, 5.579], [8.468, 1.071, 9.992], [10.389, 5.257, 6.052], [3.383, 1.127, 12.997], [3.793, 6.082, 8.188], [0.532, 10.433, 12.03], [9.178, 3.596, 9.697], [7.795, 10.23, 10.608], [3.939, 5.173, 5.076], [8.042, 10.459, 7.566], [7.034, 8.044, 7.443], [0.086, 0.824, 7.503], [4.993, 6.322, 7.145], [9.786, 8.22, 5.938], [7.77, 4.099, 6.559], [8.374, 8.999, 9.722], [9.235, 4.966, 8.778], [4.983, 0.189, 9.418], [6.305, 4.276, 5.901], [5.329, 0.082, 6.182], [8.661, 2.494, 10.748], [7.97, 1.132, 6.454], [10.423, 5.112, 7.686], [2.064, 7.846, 10.717], [1.716, 7.366, 19.324], [7.275, 1.851, 17.862], [5.766, 7.064, 23.574], [4.304, 8.692, 18.246], [4.704, 3.514, 19.854], [7.235, 3.618, 19.735], [9.756, 0.093, 19.922], [4.649, 0.054, 20.037], [8.528, 1.812, 21.812], [1.808, 8.809, 23.201], [4.394, 0.061, 22.101], [4.717, 1.532, 18.019], [9.642, 3.562, 22.101], [6.081, 5.285, 19.485], [5.806, 5.307, 21.618], [4.624, 6.946, 20.052], [9.457, 8.775, 17.863], [9.94, 5.505, 17.988], [8.207, 7.058, 23.627], [2.956, 0.06, 23.625], [3.279, 5.311, 21.813], [2.27, 5.009, 18.668], [0.515, 7.062, 23.573], [10.289, 3.543, 19.861], [5.766, 3.56, 23.576], [0.558, 8.808, 21.616], [2.956, 3.56, 23.629], [1.807, 5.31, 23.201], [8.207, 0.06, 23.625], [7.06, 8.809, 23.202], [3.525, 10.031, 12.827], [1.808, 1.808, 23.201], [9.823, 7.158, 19.996], [0.556, 5.311, 21.614], [9.211, 6.605, 15.842], [0.461, 8.93, 19.393], [3.552, -0.004, 16.405], [3.279, 1.812, 21.812], [8.53, 8.81, 21.812], [8.527, 5.311, 21.811], [8.461, 6.925, 17.732], [6.8, 6.8, 14.169], [9.887, 1.601, 17.928], [2.813, 6.852, 16.375], [8.207, 3.562, 23.628], [5.806, 1.802, 21.619], [3.318, 6.856, 18.261], [0.556, 1.801, 21.617], [8.863, 6.767, 13.817], [7.061, 10.275, 19.306], [7.059, 1.808, 23.203], [5.81, 8.702, 19.581], [3.3, -0.002, 18.386], [0.608, 5.54, 19.553], [0.648, 1.624, 19.469], [1.621, 0.649, 15.855], [4.393, 3.561, 22.105], [6.04, 1.827, 19.494], [2.956, 7.06, 23.626], [5.807, 8.808, 21.618], [4.774, 5.497, 17.952], [9.644, 0.061, 22.1], [7.059, 5.31, 23.203], [3.279, 8.81, 21.811], [0.516, 3.562, 23.57], [4.394, 7.062, 22.102], [5.766, 0.061, 23.574], [0.515, 0.06, 23.573], [1.006, 9.64, 14.747], [8.483, 0.186, 17.972], [4.945, 3.534, 15.91], [9.644, 7.061, 22.099], [8.714, 3.565, 18.056], [0.758, 7.742, 15.932], [8.534, 8.783, 14.497], [7.249, 5.251, 17.557], [6.963, 7.987, 16.706], [10.519, 1.544, 15.195], [9.553, 0.198, 13.768], [7.086, 7.131, 19.346], [0.344, 7.25, 13.774], [3.617, 3.49, 17.745], [2.031, 1.799, 17.939], [1.83, 10.488, 19.856], [5.906, 9.443, 14.625], [5.295, 1.197, 15.639], [1.791, 8.597, 12.636], [5.596, 5.729, 15.742], [1.412, 9.577, 17.542], [8.091, 7.562, 11.954], [4.937, 4.037, 11.548], [6.063, 8.452, 12.596]]}, "notes_on_the_results": {"known_limit": "Where our DFT code holds a lanthanide's 4f shell in the core, it uses pslibrary's PAW files with an added f projector. That projector was set by agreement with VASP, so a repeat in VASP isn't wholly independent. "}, "run_times": ["melt and quench of 2 cells with the learned potential PET-MAD, 64 runs (164 atoms): 2,054 to 5,279 s each on 4 vCPUs (AMD EPYC, Intel Xeon).", "r²SCAN relaxation in VASP, 128 runs (164 atoms): 1,186 to 5,922 s each on 16 vCPUs (AMD EPYC, Intel Xeon).", "HSE06 single point in VASP, 4 runs (164 atoms): 1,214 to 2,394 s each on 16 vCPUs (AMD EPYC)."]}